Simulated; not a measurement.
{"material": "amorphous Zn₅₁Ga₂₅Al₁₂In₁₂ oxide", "family": "amorphous oxide semiconductors", "design": {"base": "Zn", "second": "Ga", "second_percent": 25, "third": "Al", "third_percent": 12, "fourth": "In", "fourth_percent": 12}, "nominal_atomic_percent": {"Al": 5.35, "Ga": 11.14, "In": 5.35, "O": 55.46, "Zn": 22.72}, "method": "One cell of this glass, which learned potentials quenched from the melt and DFT then relaxed. One cell's values scatter about the glass's. Springs kept the hot anions from pairing. So fast a quench leaves more disorder than a real glass has, and the composition may really crystallise or unmix. VASP then calculated the cells in r²SCAN+rVV10 at one k-point, without spin. A cell counts as relaxed if no force is over 0.15 eV/Å. A learned potential proposes how the ions follow a strain or a field, and directions in which it slides are pinned. That can leave one cell's modulus a fifth too high. The moduli are Voigt's averages, an upper bound. Neighbours are counted within 1.32 times the cation's usual distance to its three nearest anions, and their means are over the cations. The mean bond length averages each kind of bond's median. The formation energy is from the elements' crystals and molecules, whose runs had their own cutoff and k-meshes, with no correction. The electrons' responses are plain r²SCAN's. The spectrum is of independent electrons on a finer mesh, with the empty bands raised by HSE06's shift. Tauc's line is fitted where α is 30,000 to 200,000 per cm, and no gap is given where it ends well below the cells' lowest transitions. The index is at 633 nm, from ε∞ in a finite field, with that spectrum's dispersion.", "check_against_measurements": {"summary": "Against measurements on dense films and bulk glasses of oxides and oxynitrides, this method's mean error, and its root-mean-square error in a change, were: density 1% low and 5% (45 cases); Young's modulus 18% low and 21% (29 cases); index 1% high and 3% (34 cases); dielectric constant κ 3% low and 37% (76 cases); Tauc gap 13% low and 23% (31 cases, and 1 with no value). Over amorphous materials of all sorts, they were 1% high and 2% for 50 bond lengths, and 1% high and 13% for 53 coordination numbers. No formation energy or thermal conductivity was compared.", "properties": {"density": {"bar": "met", "least_change_taken_as_resolved": "12%"}, "Young's modulus": {"bar": "missed, with an error in a change of 21% (23% among films), against a bar of 11% and 64% for predicting no change", "least_change_taken_as_resolved": "26%"}, "refractive index": {"bar": "missed, with an error in a change of 4.1% among films, against a bar of 3.5% and 19% for predicting no change", "least_change_taken_as_resolved": "7%"}, "dielectric constant κ": {"bar": "missed, with an error in a change of 37% (45% among films), against a bar of 15% and 90% for predicting no change", "least_change_taken_as_resolved": "57%"}, "mean bond length": {"bar": "missed, with an error in a change of 2.7% among films, against a bar of 2% and 22% for predicting no change", "least_change_taken_as_resolved": "4%"}, "mean coordination number": {"bar": "missed, with an error in a change of 13% (15% among films), against a bar of 10% and 69% for predicting no change", "least_change_taken_as_resolved": "17%"}}}, "atoms_in_the_cell": {"Al": 5, "Ga": 11, "In": 6, "O": 55, "Zn": 22}, "density_g_per_cm3": 5.361, "youngs_modulus_gpa": 95.043, "mean_coordination": 4.477, "mean_bond_length_angstrom": 1.963, "formation_energy_ev_per_atom": -1.912, "bulk_modulus_gpa": 82.092, "shear_modulus_gpa": 36.358, "failures": [], "structure_from_the_learned_potential": {"cubic_cell_side_angstrom": 10.692, "positions_angstrom": {"Al": [[1.325, 1.558, 10.269], [10.197, 10.683, 5.315], [4.159, 1.378, 2.58], [8.868, 5.349, 4.054], [2.037, 3.685, 1.312]], "Ga": [[9.538, 3.336, 1.79], [8.035, 9.367, 9.402], [9.481, 8.43, 3.644], [9.906, 3.203, 8.986], [1.743, 8.847, 6.914], [10.177, 10.663, 8.281], [7.289, 3.578, 10.164], [1.315, 4.184, 3.93], [3.288, 7.97, 9.248], [5.605, 7.383, 6.805], [5.112, 4.347, 8.006]], "In": [[4.88, 10.393, 5.204], [10.182, 5.86, 6.778], [6.739, 1.647, 7.596], [3.828, 3.141, 5.503], [4.407, 2.381, 10.686], [7.608, 6.557, 9.101]], "O": [[0.415, 7.636, 3.775], [5.42, 6.296, 5.206], [5.687, 3.384, 6.493], [2.399, 9.449, 8.526], [8.337, 0.034, 7.962], [8.679, 1.801, 2.541], [2.968, 2.227, 1.633], [0.424, 10.225, 6.765], [9.553, 1.59, 5.549], [3.637, 1.12, 6.256], [2.845, 9.27, 5.541], [6.757, 5.32, 10.48], [2.066, 6.655, 9.667], [0.651, 0.439, 0.75], [8.437, 5.985, 5.734], [1.76, 2.653, 4.983], [9.583, 6.15, 8.776], [0.672, 10.628, 3.994], [7.607, 3.974, 4.192], [5.405, 5.708, 2.569], [5.987, 8.875, 2.709], [6.042, 8.772, 5.658], [9.253, 5.039, 2.296], [4.85, 2.595, 3.668], [7.123, 8.325, 8.094], [9.03, 9.417, 5.126], [5.146, 0.718, 1.233], [6.753, 0.806, 5.604], [6.41, 3.022, 1.076], [1.154, 7.102, 6.86], [10.681, 7.45, 0.874], [2.931, 1.376, 9.623], [3.959, 7.361, 7.608], [3.633, 0.057, 3.553], [6.231, 5.775, 7.707], [3.316, 4.427, 7.734], [7.329, 10.49, 0.022], [8.097, 3.096, 8.43], [2.008, 5.058, 2.431], [8.272, 7.033, 3.334], [3.559, 4.376, 0.229], [4.441, 8.559, 10.551], [5.661, 3.044, 9.178], [0.185, 4.006, 7.631], [0.103, 1.527, 8.944], [9.238, 9.608, 2.225], [0.557, 2.965, 2.409], [9.108, 3.345, 0.001], [10.459, 4.686, 4.804], [2.846, 5.031, 4.967], [7.929, 7.876, 0.086], [3.021, 7.667, 2.745], [5.412, 0.248, 8.447], [9.976, 9.216, 9.422], [1.176, 3.382, 10.448]], "Zn": [[6.361, 7.36, 3.843], [0.082, 2.94, 6.046], [7.174, 1.225, 1.387], [10.489, 9.408, 0.698], [8.871, 6.658, 1.319], [5.384, 10.225, 10.225], [7.45, 9.151, 1.566], [2.234, 0.713, 4.87], [7.931, 2.017, 4.506], [10.6, 0.902, 2.475], [4.382, 8.558, 1.784], [0.22, 7.202, 9.644], [6.775, 4.92, 5.783], [5.095, 5.386, 0.746], [6.115, 3.902, 2.901], [1.944, 8.833, 3.909], [1.274, 6.841, 2.141], [3.856, 6.089, 3.682], [3.498, 0.401, 8.082], [2.278, 4.722, 9.373], [2.789, 6.032, 6.669], [7.604, 9.65, 6.408]]}}, "structure_relaxed_by_dft": {"cubic_cell_side_angstrom": 10.658, "positions_angstrom": {"Al": [[1.329, 1.55, 10.225], [10.165, 10.65, 5.298], [4.128, 1.371, 2.566], [8.834, 5.345, 4.041], [2.031, 3.689, 1.29]], "Ga": [[9.503, 3.325, 1.805], [8.006, 9.346, 9.37], [9.449, 8.395, 3.633], [9.904, 3.216, 8.977], [1.764, 8.818, 6.91], [10.156, 10.625, 8.247], [7.272, 3.569, 10.126], [1.303, 4.165, 3.918], [3.273, 7.935, 9.259], [5.583, 7.359, 6.797], [5.094, 4.32, 7.982]], "In": [[4.888, 10.352, 5.139], [10.146, 5.832, 6.754], [6.739, 1.644, 7.556], [3.81, 3.13, 5.502], [4.405, 2.384, 10.653], [7.585, 6.532, 9.074]], "O": [[0.409, 7.575, 3.768], [5.366, 6.259, 5.205], [5.683, 3.358, 6.468], [2.388, 9.429, 8.538], [8.313, 0.048, 7.941], [8.648, 1.787, 2.547], [2.954, 2.231, 1.616], [0.451, 10.203, 6.73], [9.526, 1.588, 5.54], [3.656, 1.105, 6.22], [2.872, 9.226, 5.53], [6.744, 5.312, 10.468], [2.049, 6.614, 9.661], [0.668, 0.428, 0.741], [8.395, 5.987, 5.717], [1.754, 2.627, 4.97], [9.549, 6.09, 8.757], [0.67, 10.569, 3.979], [7.583, 3.968, 4.162], [5.389, 5.714, 2.555], [5.965, 8.918, 2.764], [6.021, 8.732, 5.633], [9.253, 5.038, 2.294], [4.822, 2.58, 3.66], [7.097, 8.296, 8.057], [9.011, 9.373, 5.129], [5.117, 0.697, 1.23], [6.738, 0.795, 5.564], [6.38, 3.004, 1.075], [1.139, 7.083, 6.855], [10.633, 7.427, 0.863], [2.934, 1.4, 9.571], [3.935, 7.33, 7.61], [3.603, 0.025, 3.511], [6.207, 5.752, 7.698], [3.299, 4.374, 7.672], [7.316, 10.471, 0.033], [8.1, 3.105, 8.378], [2.01, 5.049, 2.413], [8.218, 7.012, 3.314], [3.545, 4.372, 0.196], [4.447, 8.518, 10.554], [5.666, 3.012, 9.142], [0.242, 4.013, 7.623], [0.118, 1.526, 8.903], [9.213, 9.594, 2.224], [0.564, 2.948, 2.406], [9.075, 3.315, 0.016], [10.41, 4.669, 4.801], [2.824, 5.008, 4.942], [7.884, 7.86, 0.086], [3.003, 7.661, 2.727], [5.416, 0.24, 8.41], [9.951, 9.163, 9.373], [1.149, 3.375, 10.408]], "Zn": [[6.316, 7.345, 3.847], [0.102, 2.919, 6.055], [7.152, 1.217, 1.395], [10.455, 9.376, 0.69], [8.825, 6.634, 1.307], [5.367, 10.19, 10.186], [7.411, 9.123, 1.577], [2.226, 0.694, 4.865], [7.902, 2.012, 4.488], [10.564, 0.885, 2.464], [4.345, 8.654, 1.832], [0.214, 7.194, 9.591], [6.75, 4.896, 5.765], [5.053, 5.42, 0.729], [6.086, 3.901, 2.881], [1.928, 8.79, 3.914], [1.271, 6.819, 2.108], [3.824, 6.078, 3.656], [3.501, 0.401, 8.042], [2.231, 4.689, 9.291], [2.781, 6.018, 6.632], [7.578, 9.607, 6.39]]}}, "run_times": ["melt and quench on the learned potential PET-MAD-S 1.6 (with VASP's single points, to correct its pressure), 6 runs (99 to 101 atoms): 2,603 to 3,588 s each on 16 vCPUs (AMD EPYC).", "r²SCAN+rVV10 relaxation in VASP, 6 runs (99 to 101 atoms): 408 to 2,087 s each on 16 vCPUs (AMD EPYC).", "r²SCAN response to a field in VASP, 4 runs (101 atoms): 2,448 to 3,935 s each on 16 vCPUs (AMD EPYC).", "r²SCAN+rVV10 force constants in VASP, 4 runs (101 atoms): 982 to 2,583 s each on 16 vCPUs (AMD EPYC).", "r²SCAN+rVV10 elastic constants in VASP, 6 runs (99 to 101 atoms): 2,808 to 4,848 s each on 16 vCPUs (AMD EPYC, Intel Xeon).", "HSE06 levels in VASP, 4 runs (101 atoms): 279 to 445 s each on 16 vCPUs (AMD EPYC).", "r²SCAN optical spectrum in VASP, 4 runs (101 atoms): 1,087 to 2,253 s each on 16 vCPUs (AMD EPYC, Intel Xeon)."]}